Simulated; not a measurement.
{"material": "amorphous Hf₆₀Y₃₀Al₁₀ oxynitride with 50% N", "nominal_atomic_percent": {"Al": 4.1, "Hf": 24.59, "N": 29.51, "O": 29.51, "Y": 12.3}, "how_its_cells_were_made": "The learned potential PET-MAD-S 1.6 cooled 6 melts of about 101 atoms (starting temperature 4400 to 4500 K) at 97 to 99 K/ps, with its pressure corrected to DFT's, to 45% of their starting temperature, and then to 300 K in a few ps. VASP, in r²SCAN+rVV10 without spin, then relaxed each glass's atoms and volume at 0 K. Springs kept the hot anions from pairing. So fast a quench leaves more disorder than a real glass has, and the composition may really crystallise or unmix.", "cell": "Number 3 of 6. One cell's values scatter about the glass's.", "atoms_in_the_cell": {"Al": 4, "Hf": 25, "N": 30, "O": 29, "Y": 12}, "structure": {"method": "A learned potential's quench, last relaxed in r²SCAN+rVV10 by our DFT code.", "cubic_cell_side_angstrom": 11.016, "positions_angstrom": {"Al": [[3.66, 4.89, 7.43], [1.02, 5.08, 4.13], [5.79, 9.61, 5.11], [7.48, 6.93, 0.68]], "Hf": [[3.44, 6.77, 5.33], [9.87, 3.49, 10.35], [3.34, 8.46, 7.88], [0.53, 0.65, 0.82], [6.44, 9.79, 8.32], [8.33, 1.34, 2.86], [5.16, 6.59, 9.81], [4.6, 3.68, 4.74], [7.28, 4.35, 3.0], [3.08, 9.69, 4.15], [0.55, 7.3, 6.41], [8.52, 7.34, 3.62], [1.96, 2.0, 4.62], [3.22, 0.38, 9.99], [6.95, 1.57, 5.5], [7.12, 1.72, 10.9], [8.85, 9.78, 1.08], [11.01, 9.87, 3.38], [8.77, 6.89, 8.93], [10.14, 3.94, 2.28], [10.38, 6.82, 1.06], [3.97, 3.41, 10.22], [1.09, 3.43, 7.16], [0.97, 10.91, 6.83], [2.1, 3.31, 1.61]], "N": [[0.41, 5.07, 5.94], [2.55, 0.19, 5.44], [6.38, 2.41, 3.56], [4.35, 8.55, 5.79], [8.21, 2.58, 6.66], [6.42, 10.74, 6.53], [4.86, 5.4, 6.02], [1.54, 10.39, 10.53], [2.6, 6.51, 7.18], [7.17, 8.43, 4.69], [7.23, 0.17, 1.43], [3.36, 2.63, 3.22], [10.32, 5.39, 10.5], [8.97, 3.28, 3.76], [2.95, 4.81, 0.48], [9.96, 8.45, 2.43], [0.17, 2.74, 0.85], [1.77, 10.37, 2.52], [7.96, 8.43, 7.84], [8.37, 5.78, 1.88], [2.8, 1.88, 0.37], [8.03, 2.91, 9.56], [4.84, 4.83, 8.93], [10.05, 0.23, 2.27], [5.43, 2.64, 6.3], [1.43, 9.03, 7.59], [2.82, 3.22, 6.0], [4.93, 10.48, 3.7], [0.09, 5.72, 2.67], [9.02, 8.08, 10.75]], "O": [[5.4, 5.0, 3.23], [3.69, 8.12, 2.65], [9.93, 10.96, 10.69], [9.79, 7.56, 5.33], [2.37, 4.12, 8.63], [5.46, 7.8, 8.29], [2.76, 5.41, 3.89], [4.56, 1.83, 9.1], [7.26, 0.2, 9.43], [5.55, 7.06, 0.78], [7.72, 5.61, 4.6], [5.53, 2.78, 0.46], [3.28, 7.55, 9.82], [2.13, 0.96, 8.19], [0.38, 1.9, 6.07], [8.03, 5.51, 7.46], [10.72, 2.91, 8.64], [4.3, 10.32, 0.45], [7.17, 6.21, 10.06], [10.74, 7.08, 8.33], [10.13, 10.58, 7.77], [0.8, 3.35, 3.46], [4.32, 10.19, 8.5], [0.91, 7.63, 0.08], [8.28, 0.27, 4.52], [8.45, 2.82, 1.18], [1.72, 7.97, 4.82], [7.49, 8.3, 1.88], [10.83, 10.15, 5.3]], "Y": [[6.69, 3.76, 7.94], [3.98, 6.02, 2.07], [6.63, 6.89, 6.32], [2.51, 8.92, 0.83], [4.78, 1.32, 2.21], [10.9, 9.27, 9.45], [4.09, 1.05, 7.03], [1.5, 6.01, 9.67], [9.07, 1.37, 8.25], [8.8, 9.59, 6.0], [9.2, 4.36, 5.75], [5.61, 9.27, 1.94]]}}, "density": {"method": "The volume that VASP's r²SCAN+rVV10 gave after the learned potential's quench.", "known_error": "It was 4% from the measured density (root mean square) in 45 oxide glasses and dense films.", "g_per_cm3": 8.1}, "thermal_conductivity": {"method": "Calculated by the harmonic theory of Allen and Feldman, in r²SCAN+rVV10 without spin, by our plane-wave PAW DFT code. That relaxed the cell's atoms again at its volume, to 0.003 eV/Å, and found its force constants by perturbation theory, at 500 eV and Γ. They were interpolated to 4×4×4 wavevectors, with the long-ranged forces of the Born charges. A mode's diffusivity sums its couplings to the others by the heat flux, and we gave that sum's delta function a Gaussian's standard deviation of 1.1 meV, which is four spacings of the lower half of the modes. The modes have Bose–Einstein statistics, and the structure is frozen at every temperature. Anharmonicity, the long free paths of sound waves, any electrons' heat and a film's interfaces are left out.", "known_error": "It usually reads low, and it failed its check on films. For about 55 bulk oxide glasses at room temperature, it gave a median 0.8 of the measured value, and 0.65 to 1.1 for eight in ten. About a quarter of those were measured as diffusivities, which we multiplied by our own heat capacities. For 19 oxide and nitride films the median was 0.8 too, but that range was 0.5 to 1.6, and it predicted the changes between one laboratory's films no better than assuming none. In–Zn and In–Ga–Zn oxides read 0.45 to 0.75, and no oxide of Hf or Zr could be checked. Other temperatures are nearly unchecked, and the cold values can be much lower still, as Si₃N₄'s was at 100 K.", "at_300_k_w_per_m_k": 0.785, "along_x_y_and_z_at_300_k_w_per_m_k": [0.791, 0.748, 0.814], "by_temperature_w_per_m_k": {"100 K": 0.409, "150 K": 0.548, "200 K": 0.653, "250 K": 0.73, "300 K": 0.785, "400 K": 0.853, "500 K": 0.891, "600 K": 0.914}}, "dielectric_response": {"method": "Perturbation theory in r²SCAN+rVV10 by our DFT code, on a shifted 2×2×2 mesh, with the ions' part from the harmonic modes at Γ. One soft mode can dominate that part in a cell.", "known_error": "These weren't themselves checked against measurements. In 356 oxide cells both constants were a median 2% above those of a method in VASP, whose static constant erred by about 25% against measured oxides. That one was 1.6 to 1.8 times too high for five of nine films with much La or Zr, and only 0.4 to 0.6 of the four highest measured constants, those of Nb₂O₅, SrTa₂O₆, LaLuO₃ and a bismuth borate.", "electronic_dielectric_constant": 5.55, "static_dielectric_constant": 23.1, "mean_born_charges_e": {"Al": 2.83, "Hf": 4.64, "N": -3.19, "O": -2.67, "Y": 3.83}}, "run_times": ["r²SCAN+rVV10 relaxation, perturbation theory with a field and Allen–Feldman sums in our DFT code (100 atoms): 940 s on 16 vCPUs (AMD EPYC)."]}